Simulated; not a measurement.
{"step": "CH3CHI* → CH2CHI* + H*", "face": "Cu(111)", "about": "Part of a network of reactions for the thermal atomic layer deposition of Cu on itself. The slab was cut from the crystal at rev-vdW-DF2's lattice (a = 3.608 Å), and is 6.2 Å thick, with its lowest 50% of atoms held. In rev-vdW-DF2's tests of this slab with Cl, CO and an adatom, a finer k-mesh than the energies' moved an energy of adsorption by up to 0.02 eV (1.4%), a wider cell (where the site was the same) by 0.03 eV (2.2%), and more held layers by 0.04 eV (3.0%), where the percentages are of those energies' mean size.", "method": "Plane-wave PAW DFT in our DFT code. rev-vdW-DF2 made the structures and vibrations, from starts that learned potentials proposed, and r²SCAN+rVV10, optB88-vdW and RPBE are single points on those structures. optB88-vdW is close kin to rev-vdW-DF2, so their agreement shows little, and RPBE has no dispersion, so it binds large fragments too weakly. A star marks what is adsorbed. Each fragment is alone in its cell on a clean face, where a film that grows is crowded and rough. Energies are electronic, with no zero-point energy unless they say so. The slab is Cu64, with its lowest 32 atoms held, in a cell of 0.90 nm² by 22.5 Å, with a dipole correction. Its k-mesh is 2×2 shifted for structures and 4×4 shifted for energies, which are extrapolated from a Gaussian smearing of 0.2 eV. Each energy had a search for lower electronic states. rev-vdW-DF2's also tested for a magnet, and the other methods have spin only where it found one. Wavenumbers are with the slab held still, so by the reduced mass the stretch of a bond to one of its atoms is too low, by up to about half where that atom is much the lighter. Reactants and products are each at their lowest found, and apart, from runs that aren't among those timed here. Atoms count as bonded within 1.22 times the sum of their covalent radii plus 0.1 Å, and hollows of different stacking aren't told apart.", "search": "The learned potential PET-MAD began 18 scans and 40 guesses with the bonds half made, and refined the lowest, which it also tried at 24 other places. Another learned potential climbed from 32 copies of the lowest tops. DFT tried 1 of the lowest paths, and a lower one may exist. Moves between sites and conformers are taken to be faster than the step. One calculator jumped between all these structures, which is the likely cause of any warning on its trajectory's energy.", "known_errors": ["Against 15 barriers of small molecules on Ru, Rh, Ir and NiAl, derived from measurements (three are those of functionals that match molecular beams, one of them RPBE), the mean absolute error was 0.41 eV (46% of the mean size) in rev-vdW-DF2, 0.50 (55%) in r²SCAN+rVV10, 0.35 (39%) in optB88-vdW and 0.16 (18%) in RPBE. On average rev-vdW-DF2 put the 7 from the gas 0.56 eV (77%) too low, the 5 splittings on the surface 0.29 eV (31%) too low and the 3 recombinations 0.28 eV (22%) too high. In rev-vdW-DF2, 29 differences between them of over 0.2 eV (0.87 on average) were 58% off, and 86% had the right sign. So rev-vdW-DF2 missed our pass mark (0.2 eV and 25%, with differences under 50% off and 85% right in sign). RPBE met it. Trends between faces are barely tested. No measured case had a halogen, a precursor or a large ligand, or was on Mo or a silicide.", "A random 162 steps were searched again on PET-MAD alone, about three times as hard and from another seed. In rev-vdW-DF2 its top was over 0.1 eV lower (about 14% of a typical barrier) in 24, and that much higher in 11. Only 10 of the lower ones were converged saddles that lead to the products, and those were at most 0.5 eV lower.", "As a test of the program alone, VASP made r²SCAN+rVV10 single points on the same structures for 1099 steps of smaller fragments without spin. Its barriers differed from our DFT code's by a mean 0.004 eV (0.6% of their mean size), and by at most 0.03."], "outcome": "On the lowest proposed path DFT couldn't converge this step's saddle, so the barrier is only an estimate, which may be too high or too low. The top is no stationary point: DFT relaxed it with its reacting coordinates held where PET-MAD's path was highest, and with springs on any other bond within the adsorbate that was about to part. ", "reaction_energy_eV": {"rev-vdW-DF2": 0.65, "r²SCAN+rVV10": 0.7, "optB88-vdW": 0.63, "RPBE": 0.54, "range": "0.16 eV, 25% of their mean size (0.07 eV without RPBE)", "signs": "agree"}, "in_rev-vdW-DF2": {"apart": {"CH3CHI*": "C to 1 Cu; I to 2 Cu", "CH2CHI*": "I to 1 Cu", "H*": "H to 3 Cu"}, "at_the_top": {"bonds_to_the_slab_Å": {"C1–Cu(s)": [2.21], "H4–Cu(s)": [1.65, 1.82], "C5–Cu(s)": [2.03], "I7–Cu(s)": [2.73]}, "own_bonds_Å": {"C1–H2": 1.09, "C1–H3": 1.1, "C1–C5": 1.46, "C5–H6": 1.1, "C5–I7": 2.2}, "bader_charge_e": -0.33, "bader_charges_e": {"C1": -0.12, "H2": 0.06, "H3": 0.06, "H4": -0.14, "C5": -0.31, "H6": 0.07, "I7": 0.07}, "work_function_eV": {"clean": 5.02, "with_it": 4.24}, "d_band_centre_of_the_bonded_atoms_when_clean_eV": -2.44, "largest_move_of_a_slab_atom_Å": 0.14, "wavenumbers_cm-1": "805i 18 46 70 136 272 279 380 385 572 676 812 949 1006 1086 1123 1322 1404 2964 2995 3083"}}, "notes": ["Past the top further bonds part, to give CH2CH* + H* + I*, so the path doesn't end at the equation's products, and any backward rate follows only from detailed balance."], "run_times": ["a search for a fragment's poses with the learned potential PET-MAD (71 atoms): 432 s on 16 vCPUs (Intel Xeon).", "a search for a step's saddles with the learned potential PET-MAD (71 atoms): 2,835 s on 16 vCPUs (Intel Xeon).", "rev-vdW-DF2 search for a saddle and its ends in our DFT code, with the learned potential PET-MAD choosing the steps, 2 runs (71 atoms): 385 to 3,185 s each on 16 vCPUs (AMD EPYC, Intel Xeon).", "rev-vdW-DF2 relaxation of a slab in our DFT code (64 atoms): 33 s on 16 vCPUs (AMD EPYC).", "rev-vdW-DF2 single point on a slab in our DFT code, with a search for lower electronic states, 3 runs (64 to 71 atoms): 61 to 390 s each on 16 vCPUs (AMD EPYC, Intel Xeon).", "r²SCAN+rVV10 single point on a slab in our DFT code, with a search for lower electronic states, 2 runs (64 to 71 atoms): 156 to 262 s each on 16 vCPUs (AMD EPYC).", "optB88-vdW single point on a slab in our DFT code, with a search for lower electronic states, 2 runs (64 to 71 atoms): 51 to 148 s each on 16 vCPUs (AMD EPYC, Intel Xeon).", "RPBE single point on a slab in our DFT code, with a search for lower electronic states, 2 runs (64 to 71 atoms): 42 to 121 s each on 16 vCPUs (AMD EPYC, Intel Xeon).", "searches for saddles and their ends with a learned potential, and not DFT (71 atoms): 14 s on one shared H100.", "rev-vdW-DF2 force constants of an adsorbate by finite differences in our DFT code, 2 runs (71 atoms): 326 to 571 s each on 16 vCPUs (Intel Xeon)."]}